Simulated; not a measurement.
{"formula": "Ba2SmInSe5", "space_group": "Cmc2_1", "property": "band gap", "method": {"name": "HSE06, without phonons or spin–orbit coupling", "program": "our DFT code", "known_error": "In our tests on six semiconductors with 4f electrons in the core, HSE06's gap was narrower than the measured one, mostly an edge of absorption, by 0.35 eV on average and by up to 0.6."}, "notes": ["Real 4f levels can lie within the gap, and absorb light below it.", "The gap with spin–orbit coupling isn't calculated, since our PAW files with 4f electrons in the core are only scalar-relativistic.", "Spin–orbit coupling, which is left out, may narrow this gap.", "The remaining notes are on the crystal's structure and ground state.", "Sm is calculated as trivalent, with its 4f electrons held in the core, so their moment and levels are left out. Its PAW file is pslibrary's, regenerated with an added f projector that was set by agreement with VASP.", "Sm's empty 4f level may really lie below the conduction band, and narrow the gap."], "values": {"band_gap_eV": 1.97, "gap_type": "direct", "valence_top_at": "Γ", "conduction_bottom_at": "Γ", "least_direct_gap_eV": 1.97, "band_gap_with_spin_orbit_eV": null}, "structure": {"cell": {"a": 4.302, "b": 18.905, "c": 13.325}, "sites": [["Ba", "4a", 0, 0.1164, 0], ["Ba", "4a", 0, 0.1312, 0.3675], ["Sm", "4a", 0, 0.211, 0.6646], ["In", "4a", 0, 0.4486, 0.2449], ["Se", "4a", 0, 0.0481, 0.6322], ["Se", "4a", 0, 0.2909, 0.021], ["Se", "4a", 0, 0.3143, 0.3158], ["Se", "4a", 0, 0.3588, 0.6813], ["Se", "4a", 0, 0.4948, 0.9166]], "relaxed_in": "r²SCAN+rVV10", "starting_structure": "a measured one from the Crystallography Open Database"}, "ground_state": {"method": "r²SCAN+rVV10", "program": "our DFT code", "energy_above_hull_meV_per_atom": 0, "band_gap_eV": 1.51, "magnetic_order_without_4f_moments": "none"}, "run_times": {"this_property": ["Our DFT code, HSE06 single point with band energies (18 atoms, 20 k-points, bands at 2 k-points): 3.5 min on 32 vCPUs (Intel Xeon)."]}}